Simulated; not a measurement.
{"material": "amorphous SiO₂/largely crystalline HfO₂ with an oxide layer of 50% Lu and 50% Pm", "family": "dipole layers between amorphous silica and largely crystalline hafnia", "design": {"dopant": "Lu", "codopant": "Pm", "share": 50}, "added_cations_1e14_per_cm2": {"Lu": 3.63, "Pm": 3.63}, "method": "Learned potentials made this structure. NEP89 quenched the two films, and PET-MAD relaxed them, and then, with every mass set to 25 u, melted the middle of the stack at 5000 K, held it at 3200 K for 4.5 ps, cooled it to 1400 K in 9 ps and then to 100 K, and relaxed it. r²SCAN in our DFT code at 500 eV (PAW, Γ point, dipole correction) then relaxed it for up to 12 steps, towards 0.12 eV/Å. Atoms tagged 0 stayed where the potentials put them, and those tagged 2 moved as one body. The undoped stacks' and crystalline oxides' values were calculated beforehand in our DFT code, with the same PAW files. A threshold shift is the vacuum step of a blank, which is the same stack with a layer of HfO₂, less this stack's. The learned potential is poor for open 4f shells, so it melted La in place of Pm, and only the DFT relaxation tells the two apart. There Pm is trivalent, with its 4f electrons held in the core, so their levels are left out of the gap.", "check_against_measurements": "This method missed its check: for six elements, differences between mean shifts were 0.32 V off, where 0.25 was allowed and predicting no change gives 0.44. That supports a large change's direction, and not its size. The other quantities are unchecked. No measured shift was compared for Lu. No measured shift was compared for Pm.", "limits": "There is no silicon channel, gate metal or fixed charge, and the layer was put at the interface by hand. The potentials have no explicit long-range electrostatics. PET-MAD's energies favour large dipoles more than r²SCAN's do, so it probably exaggerates differences between layers. The slab's free faces can set its gap. The melt's height is fixed by an assumed volume for each oxide, which the added thickness mostly repeats.", "note": "This is one small glass. Its step scatters from glass to glass by 0.6 to 1.2 V, depending on the layer, so only the mean of many is a prediction. A state's shares are as our DFT code divides it among the atoms, and another division would give other shares.", "caution": "Some of these results are doubtful; see the notes after them.", "zero_of_the_shifts": "The blank only adds HfO₂ to HfO₂, which should shift nothing, yet its vacuum step lies 0.26 ± 0.05 V from that of the stack with no layer, for an unknown cause. So the zero of these shifts is unsure by about that much, and those from the blank were mostly more negative than the measured ones.", "threshold_shift_of_all_cells_V": {"mean": -0.48, "standard_error": 0.073, "cells": 127, "mean_from_the_stack_with_no_layer": -0.215}, "r2SCAN": {"vacuum_step_hafnia_less_silica_eV": -1.346, "slab_gap_eV": 4.139, "highest_filled_state_shares": {"O": 0.88, "Si": 0.0, "Hf": 0.01, "Pm": 0.01, "Lu": 0.1}, "lowest_empty_state_shares": {"O": 0.39, "Si": 0.0, "Hf": 0.61, "Pm": 0.0, "Lu": 0.0}, "threshold_shift_V": 0.38, "largest_force_left_eV_per_angstrom": 0.083, "dopants": {"Lu": {"effective_coordination_number": 5.41, "oxygen_bond_angstrom": 2.217, "share_of_its_oxygens_on_Si": 0.3, "share_of_its_oxygens_on_Hf": 0.65}, "Pm": {"effective_coordination_number": 5.65, "oxygen_bond_angstrom": 2.383, "share_of_its_oxygens_on_Si": 0.59, "share_of_its_oxygens_on_Hf": 0.41}}, "Si_O_Si_bridges": 40, "oxygens_on_one_Si": 16, "O_O_bonds": 0}, "HSE06_on_that_structure": {"vacuum_step_hafnia_less_silica_eV": -1.469, "slab_gap_eV": 5.22}, "structure_from_the_learned_potentials": {"cell_angstrom": [10.5, 10.5, 29.0], "elements": "O Si Si Si O O O Si O O O O O O O Si O O Si Si O O Si O O Si O O Si O Si O Si O Si O O O Si O O O O O Si Si O O O Si O O O O Si O O Si O O O O O Si O Si O Si Si Si O O O O Hf O O O Hf Hf O Hf O Hf Hf O O Hf O O O O Hf O O O O Hf Hf O O O Hf O O Hf O O O O Hf O Hf Hf O O Hf Hf Hf O O O O O O O O O Hf O O Hf Hf Hf Hf O O O O Hf O O O O O Pm Pm Pm O O O O O Lu O O Pm O Lu O O Lu Lu O", "tags": "00010101100101010011101101110001011110000001000010010101011110101100010112121211111222221212111212222222112122211212121121221211112122121122211111111111111111111111", "positions_angstrom": [[7.743, 0.365, 5.431], [9.655, 6.299, 8.05], [7.18, 1.645, 6.306], [9.07, 6.305, 11.158], [1.966, 5.513, 5.633], [2.405, 3.352, 9.54], [10.245, 7.582, 7.265], [2.396, 9.733, 10.164], [8.869, 10.144, 12.104], [6.762, 8.245, 5.236], [7.498, 1.3, 7.884], [2.036, 0.748, 10.668], [8.402, 5.485, 7.399], [6.172, 9.647, 12.089], [0.429, 5.288, 7.971], [0.754, 8.081, 12.379], [3.124, 0.401, 6.657], [3.268, 7.054, 7.395], [4.539, 5.356, 16.789], [5.889, 2.243, 12.456], [7.441, 6.05, 11.23], [9.973, 4.476, 5.679], [6.497, 5.156, 12.236], [9.618, 3.131, 13.838], [5.882, 6.712, 7.224], [9.153, 4.625, 13.465], [3.84, 9.255, 13.13], [7.392, 10.103, 9.926], [1.796, 0.036, 7.527], [5.55, 1.588, 6.106], [4.544, 6.226, 7.982], [1.725, 6.929, 12.912], [3.195, 3.532, 8.074], [9.388, 6.573, 9.609], [0.48, 9.72, 15.022], [0.746, 9.41, 13.381], [7.372, 0.882, 16.539], [1.057, 1.199, 8.422], [6.973, 10.341, 8.433], [4.412, 6.795, 5.097], [4.245, 4.676, 7.599], [9.366, 8.758, 5.245], [4.045, 2.17, 8.182], [5.795, 3.748, 11.782], [7.913, 9.271, 5.826], [8.308, 4.665, 6.002], [7.144, 5.593, 5.198], [2.264, 9.379, 8.573], [4.632, 1.259, 12.029], [2.872, 6.86, 5.817], [5.365, 10.351, 8.075], [4.507, 6.424, 9.587], [7.734, 9.245, 7.474], [3.955, 9.507, 10.636], [6.051, 6.814, 5.612], [0.135, 2.439, 10.643], [7.751, 3.126, 5.976], [7.45, 10.454, 11.498], [9.761, 7.553, 11.96], [1.51, 8.645, 10.992], [0.802, 4.178, 16.453], [1.903, 3.441, 7.062], [9.639, 4.988, 11.945], [0.908, 4.65, 6.539], [7.218, 1.564, 11.774], [4.622, 10.126, 12.046], [0.64, 10.018, 6.556], [0.274, 8.526, 6.065], [4.538, 0.976, 7.224], [1.401, 2.06, 9.773], [1.712, 7.989, 5.427], [9.808, 0.39, 15.007], [0.495, 4.07, 19.905], [2.162, 5.81, 22.082], [7.287, 0.556, 18.633], [10.136, 2.315, 21.875], [8.876, 7.73, 19.978], [2.163, 9.31, 22.085], [4.466, 2.312, 19.744], [4.542, 5.722, 19.843], [8.801, 0.521, 20.007], [10.135, 2.076, 19.79], [0.582, 6.259, 18.051], [3.629, 9.309, 23.482], [6.293, 0.566, 22.38], [7.408, 2.317, 22.083], [4.881, 5.815, 21.898], [6.293, 7.564, 22.381], [1.789, 10.365, 15.708], [4.924, 0.563, 23.855], [6.024, 4.057, 20.21], [7.739, 4.066, 23.899], [10.112, 9.404, 19.706], [6.048, 7.357, 20.17], [3.358, 4.08, 19.972], [7.406, 9.316, 22.085], [0.806, 0.544, 20.323], [3.629, 2.309, 23.482], [8.886, 2.314, 23.463], [10.178, 7.564, 23.83], [7.738, 0.567, 23.898], [10.134, 5.813, 21.875], [3.628, 5.809, 23.48], [4.88, 9.315, 21.899], [0.864, 7.638, 20.209], [2.555, 0.559, 17.616], [2.481, 7.559, 23.898], [8.673, 9.432, 18.101], [2.481, 4.059, 23.898], [4.924, 7.561, 23.855], [1.049, 0.559, 22.363], [7.843, 7.23, 16.72], [2.101, 7.766, 18.201], [1.049, 4.059, 22.36], [3.46, 7.384, 19.678], [2.48, 0.559, 23.903], [7.136, 4.022, 18.396], [8.886, 5.813, 23.463], [1.81, 3.937, 18.156], [3.524, 9.21, 17.772], [10.179, 4.061, 23.831], [3.204, 5.498, 17.734], [10.176, 0.564, 23.831], [4.924, 4.063, 23.856], [8.339, 5.53, 18.891], [4.882, 2.316, 21.899], [4.266, 0.794, 16.299], [8.55, 2.574, 18.593], [7.423, 7.644, 18.61], [4.651, 3.93, 16.091], [2.164, 2.308, 22.084], [10.06, 6.054, 19.776], [1.048, 7.56, 22.36], [8.885, 9.314, 23.463], [5.691, 2.183, 16.037], [7.408, 5.815, 22.083], [7.36, 3.716, 16.431], [5.996, 0.654, 20.239], [7.739, 7.564, 23.897], [6.293, 4.065, 22.381], [10.134, 9.314, 21.875], [5.668, 5.558, 18.041], [6.228, 9.305, 18.282], [0.705, 1.98, 18.039], [3.177, 2.531, 17.976], [4.18, 8.912, 15.464], [10.306, 1.254, 12.506], [3.74, 7.051, 11.618], [5.98, 2.21, 14.054], [10.187, 8.422, 15.576], [4.907, 6.55, 15.79], [6.574, 8.587, 14.821], [5.88, 2.268, 18.233], [8.193, 9.371, 15.923], [9.416, 5.745, 14.576], [7.486, 4.735, 13.475], [9.488, 2.545, 16.192], [1.031, 9.482, 18.25], [6.888, 6.539, 14.975], [2.235, 7.5, 16.202], [3.44, 0.604, 19.537], [0.51, 6.332, 15.86], [4.632, 9.287, 19.715], [5.443, 6.163, 12.903]]}, "structure_after_r2SCAN": {"cell_angstrom": [10.5, 10.5, 29.0], "elements": "O Si Si Si O O O Si O O O O O O O Si O O Si Si O O Si O O Si O O Si O Si O Si O Si O O O Si O O O O O Si Si O O O Si O O O O Si O O Si O O O O O Si O Si O Si Si Si O O O O Hf O O O Hf Hf O Hf O Hf Hf O O Hf O O O O Hf O O O O Hf Hf O O O Hf O O Hf O O O O Hf O Hf Hf O O Hf Hf Hf O O O O O O O O O Hf O O Hf Hf Hf Hf O O O O Hf O O O O O Pm Pm Pm O O O O O Lu O O Pm O Lu O O Lu Lu O", "tags": "00010101100101010011101101110001011110000001000010010101011110101100010112121211111222221212111212222222112122211212121121221211112122121122211111111111111111111111", "positions_angstrom": [[7.743, 0.365, 5.431], [9.655, 6.299, 8.05], [7.18, 1.645, 6.306], [9.125, 6.366, 11.137], [1.966, 5.513, 5.633], [2.411, 3.328, 9.537], [10.245, 7.582, 7.265], [2.44, 9.7, 10.156], [8.884, 10.319, 12.132], [6.762, 8.245, 5.236], [7.498, 1.3, 7.884], [2.007, 0.693, 10.671], [8.402, 5.485, 7.399], [6.239, 9.744, 12.063], [0.429, 5.288, 7.971], [0.84, 8.096, 12.354], [3.124, 0.401, 6.657], [3.268, 7.054, 7.395], [4.936, 5.353, 16.583], [5.94, 2.267, 12.305], [7.505, 6.11, 11.204], [9.973, 4.476, 5.679], [6.535, 5.201, 12.177], [9.749, 3.126, 13.73], [5.882, 6.712, 7.224], [9.257, 4.618, 13.369], [3.962, 9.192, 13.084], [7.472, 10.007, 9.886], [1.796, 0.036, 7.527], [5.55, 1.588, 6.106], [4.544, 6.226, 7.982], [1.737, 6.947, 13.028], [3.195, 3.532, 8.074], [9.426, 6.637, 9.592], [0.888, 9.785, 14.88], [0.933, 9.528, 13.199], [7.832, 0.952, 16.358], [1.057, 1.199, 8.422], [6.973, 10.341, 8.433], [4.412, 6.795, 5.097], [4.245, 4.676, 7.599], [9.366, 8.758, 5.245], [4.045, 2.17, 8.182], [5.806, 3.805, 11.737], [7.913, 9.271, 5.826], [8.308, 4.665, 6.002], [7.144, 5.593, 5.198], [2.264, 9.379, 8.573], [4.609, 1.291, 12.049], [2.872, 6.86, 5.817], [5.365, 10.351, 8.075], [4.494, 6.445, 9.589], [7.734, 9.245, 7.474], [4.009, 9.526, 10.614], [6.051, 6.814, 5.612], [0.164, 2.446, 10.671], [7.751, 3.126, 5.976], [7.499, 10.534, 11.411], [9.824, 7.626, 11.946], [1.656, 8.507, 10.955], [1.169, 4.192, 16.181], [1.903, 3.441, 7.062], [9.738, 5.042, 11.864], [0.908, 4.65, 6.539], [7.145, 1.631, 11.415], [4.678, 10.154, 12.02], [0.64, 10.018, 6.556], [0.274, 8.526, 6.065], [4.538, 0.976, 7.224], [1.398, 2.044, 9.778], [1.712, 7.989, 5.427], [10.272, 0.505, 14.95], [0.958, 4.098, 19.646], [2.642, 5.832, 21.867], [7.757, 0.614, 18.46], [10.615, 2.336, 21.66], [9.378, 7.765, 19.798], [2.642, 9.332, 21.87], [4.911, 2.327, 19.539], [4.992, 5.715, 19.659], [9.28, 0.56, 19.818], [10.607, 2.102, 19.571], [0.966, 6.313, 17.764], [4.108, 9.331, 23.267], [6.772, 0.588, 22.166], [7.888, 2.339, 21.868], [5.36, 5.837, 21.683], [6.772, 7.586, 22.166], [2.268, 10.325, 15.494], [5.403, 0.585, 23.64], [6.495, 4.073, 20.02], [8.218, 4.088, 23.684], [10.598, 9.434, 19.492], [6.513, 7.386, 19.962], [3.818, 4.09, 19.761], [7.885, 9.337, 21.871], [1.291, 0.582, 20.098], [4.108, 2.33, 23.268], [9.365, 2.336, 23.248], [10.657, 7.586, 23.615], [8.217, 0.589, 23.683], [10.613, 5.835, 21.66], [4.107, 5.831, 23.265], [5.36, 9.336, 21.684], [1.352, 7.64, 19.98], [3.009, 0.556, 17.4], [2.96, 7.58, 23.684], [9.151, 9.483, 17.925], [2.96, 4.081, 23.683], [5.403, 7.582, 23.641], [1.528, 0.581, 22.148], [8.256, 7.297, 16.569], [2.544, 7.747, 17.948], [1.528, 4.081, 22.146], [3.928, 7.364, 19.418], [2.96, 0.58, 23.688], [7.581, 4.061, 18.197], [9.365, 5.835, 23.248], [2.209, 3.931, 17.866], [3.978, 9.195, 17.554], [10.658, 4.083, 23.616], [3.568, 5.483, 17.47], [10.656, 0.586, 23.616], [5.403, 4.085, 23.642], [8.768, 5.574, 18.725], [5.361, 2.338, 21.685], [4.732, 0.756, 16.111], [9.006, 2.619, 18.405], [7.911, 7.706, 18.458], [5.077, 3.943, 15.857], [2.643, 2.33, 21.87], [10.534, 6.08, 19.532], [1.527, 7.582, 22.146], [9.364, 9.335, 23.248], [6.111, 2.19, 15.851], [7.887, 5.836, 21.869], [7.802, 3.728, 16.244], [6.465, 0.685, 20.039], [8.218, 7.586, 23.682], [6.772, 4.087, 22.166], [10.613, 9.336, 21.66], [6.047, 5.497, 17.844], [6.709, 9.358, 18.075], [1.109, 1.988, 17.773], [3.6, 2.539, 17.752], [4.582, 8.902, 15.32], [10.444, 1.252, 12.501], [3.8, 7.121, 11.623], [6.275, 2.168, 13.869], [10.582, 8.472, 15.385], [5.309, 6.61, 15.667], [6.921, 8.655, 14.705], [6.321, 2.303, 18.042], [8.572, 9.437, 15.769], [9.598, 5.734, 14.475], [7.587, 4.777, 13.379], [9.874, 2.594, 16.059], [1.505, 9.494, 18.036], [7.291, 6.613, 14.864], [2.677, 7.515, 15.95], [3.917, 0.609, 19.306], [0.947, 6.37, 15.481], [5.094, 9.279, 19.483], [5.466, 6.218, 12.79]]}, "notes_on_the_results": {"known_limit": "Where our DFT code holds a lanthanide's 4f shell in the core, it uses pslibrary's PAW files with an added f projector. That projector was set by agreement with VASP, so a repeat in VASP isn't wholly independent. "}, "run_times": ["melt and quench of 2 cells with the learned potential PET-MAD, 64 runs (164 atoms): 2,799 to 5,466 s each on 4 vCPUs (AMD EPYC, Intel Xeon).", "r²SCAN relaxation in our DFT code, 128 runs (164 atoms): 192 to 1,588 s each on 16 vCPUs (AMD EPYC, Intel Xeon).", "HSE06 single point in our DFT code, 4 runs (164 atoms): 889 to 1,066 s each on 16 vCPUs (Intel Xeon)."]}